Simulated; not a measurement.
{"formula": "MgZn6V12O24", "space_group": "P1", "property": "magnetic ground state among collinear orders", "method": {"name": "r²SCAN+U (U = 1 eV on V)", "program": "dft", "known_error": "On oxides and halides with a U in our tests, it told rightly whether a magnet has a net moment or is an antiferromagnet in 158 of 184, missed measured ordered moments by 0.3 μB on average, and gave an order to 10 of 11 that really have none. Its competing phases and elements may have used any of our builds. Put on one zero, their energies agreed within 0.13 meV per atom in nine of ten, but about one magnetic run in fifty ended in another state."}, "notes": ["The moments are spins alone, and a site's is that within a sphere whose radius is about 0.4 of its atom's shortest bond.", "A label such as V1 counts that element's sites, in the structure's order.", "In our tests on oxides, the gap in r²SCAN with a U missed measured ones by 0.5 eV on average, and was about as often too wide as too narrow."], "caution": "Some of these results are doubtful; see the notes after them.", "values": {"magnetic_order": "antiferromagnetic", "kind_of_order_is_decided_in_this_method": true, "net_moment_μB_per_formula_unit": 0.0, "site_moments_μB": {"V1": [1.5, -1.5], "V2": [1.5, -1.5], "V3": [1.51, -1.51], "V4": [1.49, -1.49], "V5": [2.02, -2.02], "V6": [1.8, -1.8], "V7": [1.7, -1.7], "V8": [1.48, -1.48], "V9": [1.5, -1.5], "V10": [1.52, -1.52], "V11": [1.76, -1.76], "V12": [1.5, -1.5]}, "list_of_orders": [{"order": "the ground state's order (spins opposed in none of the V5–V7 pairs at 2.76 Å, none of the V2–V8 pairs at 2.90 Å, all of the V11–V3 pairs at 2.94 Å, all of the V4–V9 pairs at 2.94 Å, all of the V1–V2 pairs at 2.95 Å, none of the V4–V9 pairs at 2.96 Å, all of the V4–V5 pairs at 3.83 Å, all of the V5–V9 pairs at 3.84 Å and all of the V11–V5 pairs at 4.08 Å)", "energy_meV_per_magnetic_atom": -38}, {"order": "spins opposed in none of the V5–V7 pairs at 2.76 Å, all of the V2–V8 pairs at 2.90 Å, none of the V11–V3 pairs at 2.94 Å, none of the V4–V9 pairs at 2.94 Å, none of the V1–V2 pairs at 2.95 Å, none of the V4–V9 pairs at 2.96 Å, all of the V4–V5 pairs at 3.83 Å, all of the V5–V9 pairs at 3.84 Å and all of the V11–V5 pairs at 4.08 Å", "energy_meV_per_magnetic_atom": -22}, {"order": "spins opposed in none of the V5–V7 pairs at 2.76 Å, all of the V2–V8 pairs at 2.90 Å, all of the V11–V3 pairs at 2.94 Å, none of the V4–V9 pairs at 2.94 Å, none of the V1–V2 pairs at 2.95 Å, all of the V4–V9 pairs at 2.96 Å, all of the V4–V5 pairs at 3.83 Å, none of the V5–V9 pairs at 3.84 Å and all of the V11–V5 pairs at 4.08 Å", "energy_meV_per_magnetic_atom": -19.4}, {"order": "parallel spins", "energy_meV_per_magnetic_atom": 0}, {"order": "spins opposed in all of the V5–V7 pairs at 2.76 Å, all of the V2–V8 pairs at 2.90 Å, all of the V11–V3 pairs at 2.94 Å, all of the V4–V9 pairs at 2.94 Å, all of the V1–V2 pairs at 2.95 Å, all of the V4–V9 pairs at 2.96 Å, all of the V4–V5 pairs at 3.83 Å, none of the V5–V9 pairs at 3.84 Å and none of the V11–V5 pairs at 4.08 Å", "energy_meV_per_magnetic_atom": 0.3}]}, "structure": {"cell": {"a": 5.9, "b": 5.975, "c": 15.02, "alpha": 95.22, "beta": 89.67, "gamma": 119.72}, "sites": [["Mg", "1a", -0.0469, -0.0853, 0.0142], ["Zn", "1a", 0.219, 0.4445, 0.705], ["Zn", "1a", 0.4936, 0.003, 0.3714], ["Zn", "1a", 0.5365, 0.0867, 0.6203], ["Zn", "1a", 0.5913, 0.1885, 0.9759], ["Zn", "1a", 0.7901, 0.5831, 0.1373], ["Zn", "1a", 0.8114, 0.6455, 0.306], ["V", "1a", 0.0158, 0.0476, 0.4983], ["V", "1a", 0.0198, 0.5441, 0.4998], ["V", "1a", 0.1553, 0.3276, 0.3327], ["V", "1a", 0.2407, 0.9865, 0.8222], ["V", "1a", 0.2659, 0.542, 0.9791], ["V", "1a", 0.289, 0.103, 0.1698], ["V", "1a", 0.3003, 0.615, 0.1634], ["V", "1a", 0.5125, 0.5452, 0.4997], ["V", "1a", 0.7368, 0.982, 0.823], ["V", "1a", 0.7404, 0.4801, 0.8254], ["V", "1a", 0.809, 0.1086, 0.1708], ["V", "1a", 0.8767, 0.7626, 0.6609], ["O", "1a", -0.0118, 0.4679, 0.2443], ["O", "1a", -0.0154, -0.0174, 0.2539], ["O", "1a", 0.037, 0.0937, 0.7413], ["O", "1a", 0.0512, 0.6425, 0.748], ["O", "1a", 0.1237, 0.257, 0.0846], ["O", "1a", 0.1701, 0.898, 0.5759], ["O", "1a", 0.1271, 0.7542, 0.0785], ["O", "1a", 0.1963, 0.4076, 0.5712], ["O", "1a", 0.3151, 0.6554, 0.4159], ["O", "1a", 0.3292, 0.2052, 0.4211], ["O", "1a", 0.4174, 0.3285, 0.9027], ["O", "1a", 0.4319, 0.8536, 0.9024], ["O", "1a", 0.4532, 0.462, 0.2473], ["O", "1a", 0.4766, -0.0414, 0.2396], ["O", "1a", 0.5598, 0.1225, 0.7518], ["O", "1a", 0.5876, 0.6295, 0.745], ["O", "1a", 0.6103, 0.2266, 0.0995], ["O", "1a", 0.6219, 0.7531, 0.0816], ["O", "1a", 0.7028, 0.8886, 0.5728], ["O", "1a", 0.7157, 0.4333, 0.5786], ["O", "1a", 0.8366, 0.683, 0.4311], ["O", "1a", 0.9088, 0.3418, 0.9041], ["O", "1a", 0.8636, 0.1947, 0.4176], ["O", "1a", 0.9183, 0.8431, 0.8902]], "relaxed_in": "r²SCAN+U (U = 1 eV on V)", "starting_structure": "a calculated one from the Materials Project"}, "ground_state": {"method": "r²SCAN+U", "program": "dft", "energy_above_hull_meV_per_atom": 81}, "notes_on_the_results": {"notes": ["By their coarse meshes of k-points, the list's energies can be several meV off.", "The crystal's relaxation moved far from the starting structure.", "Spins are parallel out to 2.90 Å, and opposed in all of the V11–V3 pairs at 2.94 Å and in all of the V4–V9 pairs at 2.94 Å.", "This is the lowest state found from 67 collinear starts. The list's distances and energies, per V, are from rougher runs with fewer k-points, on one structure close to the final one. With the two compared states relaxed and with the full k-points, this state lies 41 meV per V below parallel spins. The list leaves out further states, from −7.5 up.", "The electrons with a U may settle in several states, and this is the lowest that a search found in this cell."]}}